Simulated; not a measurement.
{"formula": "Sc4Te4Se", "space_group": "C2/m", "property": "plasma frequency and Fermi velocity", "method": {"name": "r²SCAN+rVV10", "program": "The DFT code and BoltzTraP2 26.3.1", "known_error": "In our tests on 28 metals, its plasma frequencies missed the measured ones by 13% in the median and were mostly too high, most of all in the magnets Fe and FeSn, at 1.7 and 2.6 times the measured."}, "notes": ["BoltzTraP2 interpolated the bands from 1796 irreducible k-points. The sums over the Fermi surface are at 300 K, without spin–orbit coupling. The plasma frequency is Drude's, unscreened. All electrons are taken to have one mean free path λ, which isn't calculated. Correlations that make electrons heavier are left out."], "structure": {"cell": {"a": 13.486, "b": 4.03, "c": 9.951, "beta": 120.02}, "sites": [["Sc", "4i", 0.1933, 0, 0.2946], ["Sc", "4i", 0.4088, 0, 0.0919], ["Te", "4i", 0.1946, 0, 0.7972], ["Te", "4i", 0.4024, 0, 0.5967], ["Se", "2a", 0, 0, 0]], "relaxed_in": "r²SCAN+rVV10", "starting_structure": "a calculated one from the Alexandria database"}, "values": {"plasma_frequency_eV": 2.8, "rms_fermi_velocity_1e5_m_per_s": 4.16, "resistivity_times_mean_free_path_1e-16_ohm_m2": 27.3, "lowest_plasma_frequency_eV": 2.21, "highest_plasma_frequency_eV": 3.11, "resistivity_times_mean_free_path_along_best_axis_1e-16_ohm_m2": 22.7, "resistivity_times_mean_free_path_along_worst_axis_1e-16_ohm_m2": 40.4}, "ground_state": {"method": "r²SCAN+rVV10", "program": "dft", "energy_above_hull_meV_per_atom": 33, "magnetic_order": "none"}, "notes_on_the_results": {"notes": ["The plasma frequency is 3.11 eV along b, 3.00 at 28° from the normal to the ab plane and 2.21 at 28° from a, with a root mean square of 2.80.", "The resistivity times λ is 22.7 × 10⁻¹⁶ Ω m² along b, 24.4 at 28° from the normal to the ab plane and 40.4 at 28° from a, with a harmonic mean of 27.3."]}, "run_times": {"this_property": ["r²SCAN+rVV10 single point with band energies, 7 runs (9 atoms, 200 k-points): from 9 s (bands at 88 k-points) to 56 s (bands at 1,796 k-points) on 16 vCPUs (AMD EPYC), summing to 2.8 min.", "BoltzTraP2, band interpolation and Boltzmann transport, 4 runs (9 atoms, 4 bands): from 2 s (88 irreducible k-points) to 19 s (1,796 irreducible k-points) on 4 vCPUs (AMD EPYC), summing to 28 s.", "Together these used 47 vCPU-minutes."]}}